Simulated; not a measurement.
{"formula": "Li2TlNpO6", "space_group": "R3", "property": "effective masses", "method": {"name": "r²SCAN without spin–orbit coupling or phonons, as the bare bands' conductivity masses, averaged over each edge's carriers at 300 K", "program": "The DFT code and BoltzTraP2 26.3.1"}, "notes": ["A carrier's mass is the harmonic mean over directions.", "The distance to the next band is the least at one k-point, among the states within 0.1 eV of the edge.", "Values are capped at 50 mₑ. A heavier mass is only rough, and the interpolation's noise can make it far too light.", "In reality an actinide's 5f bands are much changed by spin–orbit coupling and by correlation, which are left out, so the figures for any edge that is made of them are only a rough guide.", "Coordinates of k are in the reciprocal axes of the conventional cell.", "The remaining notes are on the crystal's structure and ground state.", "Where empty 5f levels set the gap, that in r²SCAN can be far narrower than a hybrid functional's, and we haven't tested it against measurement.", "With spin–orbit coupling a gap in r²SCAN is usually too narrow, so it needn't be nearer the real one than the gap without."], "caution": "Some of these results are doubtful; see the notes after them.", "structure": {"cell": {"a": 5.347, "c": 14.647}, "sites": [["Li", "3a", 0, 0, 0], ["Li", "3a", 0, 0, 0.4819], ["Tl", "3a", 0, 0, 0.2098], ["Np", "3a", 0, 0, 0.7034], ["O", "9b", 0.0074, 0.7047, 0.6199], ["O", "9b", 0.005, 0.3563, 0.4426]], "relaxed_in": "r²SCAN", "starting_structure": "a calculated one from the Alexandria database"}, "values": {"electron_mass_mₑ": "over 50", "electron_masses_by_direction_mₑ": {"in the ab plane": "over 50", "along c": "over 50"}, "electron_density_of_states_mass_mₑ": "over 50", "conduction_bottom_at": "zone-boundary point k = (0, 0.5, 1)", "distance_to_the_next_conduction_band_eV": 0.15, "hole_mass_mₑ": 1.8, "hole_masses_by_direction_mₑ": {"in the ab plane": 2.1, "along c": 1.5}, "hole_density_of_states_mass_mₑ": 5.1, "effective_density_of_valence_states_at_300_K_per_cm3": 2.9e+20, "valence_top_at": "zone-boundary point k = (0.5, 0, 0.5)", "distance_to_the_next_valence_band_eV": 0.25}, "ground_state": {"method": "r²SCAN", "program": "dft", "energy_above_hull_meV_per_atom": 90, "magnetic_order": "none"}, "notes_on_the_results": {"notes": ["The conduction band comes within 0.02 eV of its bottom at the zone-boundary point k = (0.5, 0, 0.5) too.", "Electrons, whose edge lies at the zone-boundary point k = (0, 0.5, 1): 1100 mₑ in the ab plane and 10000 along c, with a harmonic mean of 1600. Their band comes within 0.02 eV of that edge at the zone-boundary point k = (0.5, 0, 0.5), where the gap counts as direct. Their density-of-states mass, with all bands and valleys, is 67 mₑ. At the edge's own wavevector, the next band lies 0.84 eV higher. Among the states within 0.1 eV of the edge, that vertical distance falls to about 0.15 eV.", "HSE06 puts the conduction bottom at zone-boundary point k = (0, 0, 1.5), so the electrons' masses may differ from these.", "The gap of these bands, 1.17 eV, is well under HSE06's with spin–orbit coupling, 2.24, so their edges may be other states than the real ones, or have other shapes."], "on_the_method": {"known_error": "We have no test on bands as narrow as its electrons', whose masses depend strongly on the functional, and whose real carriers often hop as small polarons."}}, "run_times": {"this_property": ["r²SCAN single point with band energies, 2 runs (10 atoms, 98 k-points): 7 s (bands at 1 k-point) and 20 s (bands at 78 k-points) on 4 vCPUs (Intel Xeon).", "r²SCAN single point with band energies, 4 runs (10 atoms, 98 k-points): from 12 s (bands at 295 k-points) to 20 s (bands at 320 k-points) on 16 vCPUs (Intel Xeon), summing to 65 s.", "BoltzTraP2, band interpolation and Boltzmann transport (10 atoms, 5 bands, 602 irreducible k-points): 15 s on 4 vCPUs (AMD EPYC).", "Together these used 20 vCPU-minutes."]}}